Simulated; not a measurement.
{"material": "amorphous SiO₂/largely crystalline HfO₂ with an oxide layer of 75% Y and 25% Gd", "family": "dipole layers between amorphous silica and largely crystalline hafnia", "design": {"dopant": "Y", "codopant": "Gd", "share": 25}, "added_cations_1e14_per_cm2": {"Gd": 1.81, "Y": 5.44}, "method": "Learned potentials made this structure. NEP89 quenched the two films, and PET-MAD relaxed them, and then, with every mass set to 25 u, melted the middle of the stack at 5000 K, held it at 3200 K for 4.5 ps, cooled it to 1400 K in 9 ps and then to 100 K, and relaxed it. r²SCAN in VASP at 420 eV (PAW, Γ point, dipole correction) then relaxed it for up to 12 steps, towards 0.12 eV/Å. Atoms tagged 0 stayed where the potentials put them, and those tagged 2 moved as one body. A threshold shift is the vacuum step of a blank, which is the same stack with a layer of HfO₂, less this stack's. The learned potential is poor for open 4f shells, so it melted Y in place of Gd, and only the DFT relaxation tells the two apart. There Gd is trivalent, with its 4f electrons held in the core, so their levels are left out of the gap. Our DFT code has no PAW file of Eu, Gd or Yb with 4f in the core, so VASP calculated these cells. The undoped ones are our DFT code's.", "check_against_measurements": "This method missed its check: for six elements, differences between mean shifts were 0.32 V off, where 0.25 was allowed and predicting no change gives 0.44. That supports a large change's direction, and not its size. The other quantities are unchecked. Measured with Gd alone, in other stacks: about −0.35 V from a cap of unknown dose, though +0.11 V without the gate's silicon overlayer (Caraveo-Frescas et al., Applied Physics Letters, 2012). Measured with Y alone, in other stacks: −0.14 V for 0.1 nm of its oxide, and −0.22 V for 0.7 nm (Zheng et al., IEEE Transactions on Electron Devices, 2022).", "limits": "There is no silicon channel, gate metal or fixed charge, and the layer was put at the interface by hand. The potentials have no explicit long-range electrostatics. PET-MAD's energies favour large dipoles more than r²SCAN's do, so it probably exaggerates differences between layers. The slab's free faces can set its gap. The melt's height is fixed by an assumed volume for each oxide, which the added thickness mostly repeats.", "note": "This is one small glass. Its step scatters from glass to glass by 0.6 to 1.2 V, depending on the layer, so only the mean of many is a prediction. A state's shares are of its weight inside VASP's PAW spheres, and another division would give other shares.", "zero_of_the_shifts": "The blank only adds HfO₂ to HfO₂, which should shift nothing, yet its vacuum step lies 0.26 ± 0.05 V from that of the stack with no layer, for an unknown cause. So the zero of these shifts is unsure by about that much, and those from the blank were mostly more negative than the measured ones.", "threshold_shift_of_all_cells_V": {"mean": -0.417, "standard_error": 0.066, "cells": 128, "mean_from_the_stack_with_no_layer": -0.152}, "r2SCAN": {"vacuum_step_hafnia_less_silica_eV": -0.466, "slab_gap_eV": 4.017, "highest_filled_state_shares": {"O": 0.95, "Si": 0.0, "Hf": 0.05, "Gd": 0.0, "Y": 0.0}, "lowest_empty_state_shares": {"O": 0.19, "Si": 0.03, "Hf": 0.58, "Gd": 0.11, "Y": 0.1}, "threshold_shift_V": -0.899, "largest_force_left_eV_per_angstrom": 0.069, "dopants": {"Gd": {"effective_coordination_number": 5.93, "oxygen_bond_angstrom": 2.311, "share_of_its_oxygens_on_Si": 0.33, "share_of_its_oxygens_on_Hf": 0.75}, "Y": {"effective_coordination_number": 4.92, "oxygen_bond_angstrom": 2.23, "share_of_its_oxygens_on_Si": 0.5, "share_of_its_oxygens_on_Hf": 0.59}}, "Si_O_Si_bridges": 39, "oxygens_on_one_Si": 18, "O_O_bonds": 0}, "structure_from_the_learned_potentials": {"cell_angstrom": [10.5, 10.5, 29.0], "elements": "O O O O O Si Si O Si Si Si Si O O O O O O Si O O O Si O Si Si O Si Si O O O O O O Si O O O O Si O O O O Si Si Si O O O Si Si Si O O O O O O O Si O O O Si O O Si Si O O Hf O O O Hf Hf O O O O Hf O O Hf O O Hf O Hf O O O Hf O O O O O Hf Hf O O O O O O O Hf O O O O O O O Hf Hf Hf Hf O O O O O Hf O O Hf Hf O O Hf Hf O O Hf Hf O Hf Hf O O O O O O O O Gd Y Y O Y O O Gd O Y O Y O Y", "tags": "00011101110100101100001110110011101000110001010010101100001001111000111112211211212111211122221112222112222221121112112221112222221211211211122111111111111111111111", "positions_angstrom": [[0.65, 7.372, 8.512], [7.923, 1.244, 8.74], [8.606, 9.774, 5.727], [3.958, 1.622, 14.618], [2.716, 9.928, 10.879], [7.876, 6.566, 9.912], [7.054, 9.508, 6.17], [2.433, 3.022, 12.665], [8.218, 2.793, 9.108], [2.735, 8.487, 11.63], [3.577, 5.791, 7.102], [5.007, 8.642, 13.913], [9.646, 9.429, 8.035], [1.666, 3.479, 5.175], [8.861, 7.847, 10.003], [0.365, 2.667, 7.274], [7.152, 4.243, 19.836], [1.017, 5.092, 10.257], [6.63, 6.561, 6.905], [2.725, 1.775, 6.797], [2.504, 6.864, 6.503], [7.392, 6.573, 8.35], [5.008, 2.456, 13.671], [0.757, 1.237, 11.132], [5.132, 5.408, 17.314], [6.426, 0.661, 8.478], [5.755, 0.673, 9.949], [10.124, 4.337, 10.627], [10.016, 9.482, 6.467], [9.395, 3.806, 5.403], [9.685, 3.049, 9.746], [8.873, 5.342, 10.383], [6.669, 6.572, 10.953], [0.58, 0.2, 6.284], [7.542, 0.905, 11.998], [1.262, 1.297, 7.287], [8.175, 3.65, 7.716], [7.003, 2.709, 5.476], [7.057, 2.979, 10.317], [2.683, 7.319, 10.505], [0.353, 3.848, 6.127], [1.536, 0.612, 8.715], [5.041, 6.431, 7.194], [5.187, 2.057, 12.099], [3.737, 4.37, 6.357], [0.73, 9.193, 13.71], [5.783, 1.675, 5.786], [3.136, 2.977, 5.792], [10.301, 3.837, 12.18], [4.432, 2.27, 5.059], [4.086, 8.515, 12.568], [7.929, 3.869, 6.129], [2.502, 5.743, 10.115], [1.368, 0.083, 10.222], [6.676, 9.743, 7.743], [6.801, 7.912, 6.0], [5.627, 1.62, 7.42], [6.175, 0.134, 5.344], [1.422, 8.211, 12.612], [0.434, 5.36, 6.744], [0.163, 8.031, 6.05], [10.112, 8.441, 9.207], [0.361, 9.325, 10.298], [5.582, 7.156, 14.269], [10.314, 6.645, 15.522], [0.928, 6.899, 6.956], [2.892, 5.455, 8.534], [7.207, 5.324, 6.018], [6.417, 1.641, 11.108], [3.034, 4.476, 12.868], [3.395, 5.101, 11.381], [2.102, 5.373, 13.863], [9.904, 1.802, 16.017], [1.527, 0.186, 21.929], [10.272, 8.291, 23.939], [6.855, 6.978, 20.257], [8.554, 5.881, 19.86], [3.275, 1.602, 22.412], [6.576, 1.829, 20.182], [10.161, 1.514, 20.187], [6.776, 0.232, 23.883], [9.627, 9.408, 13.733], [10.273, 6.851, 22.415], [2.435, 10.014, 19.4], [6.434, 2.391, 14.405], [10.202, 4.353, 17.673], [5.023, 7.965, 22.125], [9.552, 3.876, 15.79], [0.852, 0.632, 18.8], [8.122, 0.753, 15.786], [5.024, 9.439, 23.514], [8.535, 5.437, 21.929], [3.274, 0.233, 23.885], [8.521, 7.963, 22.127], [2.582, 0.28, 15.355], [4.754, 2.821, 18.088], [7.989, 8.344, 16.472], [6.77, 8.291, 23.941], [5.024, 2.717, 22.122], [6.775, 5.482, 23.884], [5.024, 4.188, 23.512], [1.406, 8.139, 19.694], [8.056, 5.582, 13.86], [10.277, 5.482, 23.889], [3.274, 5.484, 23.887], [3.275, 8.293, 23.939], [8.535, 0.185, 21.929], [1.526, 5.436, 21.93], [10.276, 0.231, 23.887], [0.794, 2.002, 12.897], [9.582, 1.703, 13.954], [8.524, 2.714, 22.127], [3.201, 7.22, 20.258], [10.405, 9.388, 18.993], [0.316, 0.166, 16.786], [1.523, 7.964, 22.128], [1.399, 2.103, 15.179], [5.039, 7.339, 19.528], [3.272, 6.853, 22.414], [6.772, 6.852, 22.415], [1.524, 9.438, 23.514], [1.528, 0.129, 13.52], [5.501, 7.026, 17.413], [1.467, 4.924, 17.134], [5.029, 0.19, 21.928], [10.276, 3.041, 23.936], [8.524, 9.437, 23.514], [6.772, 3.043, 23.938], [1.527, 2.714, 22.125], [1.526, 4.187, 23.514], [8.467, 2.584, 19.788], [3.276, 3.042, 23.938], [8.921, 5.979, 17.876], [5.216, 3.438, 19.98], [6.773, 1.604, 22.413], [10.281, 6.939, 20.268], [8.6, 2.483, 17.783], [8.528, 4.188, 23.513], [4.231, 0.583, 18.83], [2.891, 0.885, 17.277], [8.051, 0.262, 13.809], [10.276, 1.601, 22.412], [5.025, 5.438, 21.928], [3.647, 1.97, 20.207], [4.555, 4.114, 13.526], [6.316, 9.626, 14.013], [6.443, 4.673, 16.717], [5.663, 0.602, 17.329], [1.541, 7.613, 17.801], [3.865, 5.144, 16.367], [6.633, 2.37, 16.62], [10.136, 8.553, 16.878], [6.235, 5.674, 12.794], [5.053, 9.179, 18.844], [2.13, 6.613, 15.916], [4.776, 5.264, 18.933], [9.738, 4.198, 19.651], [2.734, 3.171, 16.828], [1.379, 8.84, 15.192], [6.031, 9.16, 16.659], [4.086, 9.209, 15.188], [7.834, 6.281, 15.943], [0.728, 2.521, 17.759], [10.153, 5.097, 14.032]]}, "structure_after_r2SCAN": {"cell_angstrom": [10.5, 10.5, 29.0], "elements": "O O O O O Si Si O Si Si Si Si O O O O O O Si O O O Si O Si Si O Si Si O O O O O O Si O O O O Si O O O O Si Si Si O O O Si Si Si O O O O O O O Si O O O Si O O Si Si O O Hf O O O Hf Hf O O O O Hf O O Hf O O Hf O Hf O O O Hf O O O O O Hf Hf O O O O O O O Hf O O O O O O O Hf Hf Hf Hf O O O O O Hf O O Hf Hf O O Hf Hf O O Hf Hf O Hf Hf O O O O O O O O Gd Y Y O Y O O Gd O Y O Y O Y", "tags": "00011101110100101100001110110011101000110001010010101100001001111000111112211211212111211122221112222112222221121112112221112222221211211211122111111111111111111111", "positions_angstrom": [[0.65, 7.372, 8.512], [7.923, 1.244, 8.74], [8.606, 9.774, 5.727], [3.952, 1.868, 14.571], [2.743, 10.027, 10.847], [7.858, 6.612, 9.905], [7.054, 9.508, 6.17], [2.441, 3.145, 12.428], [8.217, 2.8, 9.101], [2.801, 8.57, 11.555], [3.577, 5.791, 7.102], [5.033, 8.82, 13.837], [9.646, 9.429, 8.035], [1.666, 3.479, 5.175], [8.865, 7.876, 10.01], [0.365, 2.667, 7.274], [7.179, 4.599, 19.498], [0.998, 5.203, 10.25], [6.63, 6.561, 6.905], [2.725, 1.775, 6.797], [2.504, 6.864, 6.503], [7.392, 6.573, 8.35], [4.983, 2.643, 13.574], [0.707, 1.287, 11.083], [5.164, 5.827, 17.052], [6.426, 0.661, 8.478], [5.74, 0.694, 9.938], [10.112, 4.403, 10.572], [10.016, 9.482, 6.467], [9.395, 3.806, 5.403], [9.689, 3.103, 9.706], [8.844, 5.382, 10.36], [6.626, 6.651, 10.905], [0.58, 0.2, 6.284], [7.536, 0.985, 11.947], [1.262, 1.297, 7.287], [8.175, 3.65, 7.716], [7.003, 2.709, 5.476], [7.036, 3.015, 10.266], [2.691, 7.432, 10.403], [0.353, 3.848, 6.127], [1.536, 0.612, 8.715], [5.041, 6.431, 7.194], [5.15, 2.137, 12.035], [3.737, 4.37, 6.357], [0.789, 9.345, 13.581], [5.783, 1.675, 5.786], [3.136, 2.977, 5.792], [10.288, 3.915, 12.118], [4.432, 2.27, 5.059], [4.165, 8.566, 12.465], [7.929, 3.869, 6.129], [2.486, 5.847, 10.064], [1.36, 0.126, 10.224], [6.676, 9.743, 7.743], [6.801, 7.912, 6.0], [5.627, 1.62, 7.42], [6.175, 0.134, 5.344], [1.513, 8.293, 12.568], [0.434, 5.36, 6.744], [0.163, 8.031, 6.05], [10.124, 8.457, 9.218], [0.39, 9.335, 10.302], [5.676, 7.364, 14.214], [10.334, 6.954, 15.28], [0.928, 6.899, 6.956], [2.892, 5.455, 8.534], [7.207, 5.324, 6.018], [6.387, 1.697, 11.076], [3.008, 4.594, 12.717], [3.432, 5.247, 11.276], [2.076, 5.492, 13.696], [9.912, 2.056, 15.824], [1.546, 0.6, 21.578], [10.291, 8.705, 23.588], [6.907, 7.338, 19.936], [8.584, 6.235, 19.528], [3.294, 2.016, 22.062], [6.59, 2.206, 19.85], [10.213, 1.911, 19.875], [6.795, 0.646, 23.533], [9.683, 9.508, 13.572], [10.292, 7.265, 22.065], [2.535, 10.322, 19.178], [6.432, 2.777, 14.234], [10.239, 4.665, 17.375], [5.042, 8.379, 21.774], [9.655, 4.103, 15.497], [0.987, 1.002, 18.576], [8.118, 0.99, 15.634], [5.043, 9.852, 23.163], [8.554, 5.851, 21.579], [3.293, 0.647, 23.534], [8.54, 8.377, 21.777], [2.5, 0.5, 15.285], [4.775, 3.241, 17.818], [8.054, 8.728, 16.241], [6.789, 8.705, 23.591], [5.043, 3.13, 21.771], [6.794, 5.895, 23.534], [5.043, 4.602, 23.162], [1.454, 8.499, 19.445], [8.087, 5.866, 13.651], [10.296, 5.896, 23.538], [3.293, 5.897, 23.536], [3.294, 8.707, 23.589], [8.554, 0.599, 21.579], [1.545, 5.849, 21.579], [10.295, 0.645, 23.536], [0.809, 2.152, 12.798], [9.595, 1.78, 13.8], [8.544, 3.128, 21.776], [3.233, 7.59, 19.957], [10.505, 9.797, 18.754], [0.471, 0.456, 16.51], [1.542, 8.378, 21.778], [1.408, 2.325, 14.929], [5.08, 7.718, 19.281], [3.292, 7.267, 22.063], [6.791, 7.266, 22.065], [1.544, 9.852, 23.164], [1.569, 0.281, 13.39], [5.507, 7.446, 17.181], [1.496, 5.228, 16.862], [5.048, 0.603, 21.578], [10.295, 3.455, 23.586], [8.544, 9.851, 23.164], [6.792, 3.456, 23.587], [1.546, 3.128, 21.774], [1.546, 4.601, 23.163], [8.504, 2.944, 19.504], [3.296, 3.456, 23.588], [8.979, 6.315, 17.559], [5.249, 3.854, 19.671], [6.792, 2.018, 22.063], [10.279, 7.332, 19.94], [8.665, 2.815, 17.511], [8.547, 4.601, 23.163], [4.307, 0.919, 18.667], [2.9, 1.212, 17.144], [8.133, 0.342, 13.712], [10.295, 2.014, 22.062], [5.044, 5.852, 21.577], [3.633, 2.37, 19.909], [4.497, 4.274, 13.41], [6.317, 9.839, 13.933], [6.483, 5.096, 16.466], [5.629, 0.99, 17.111], [1.57, 7.914, 17.579], [3.907, 5.53, 16.107], [6.655, 2.76, 16.425], [10.177, 8.846, 16.701], [6.204, 5.796, 12.754], [5.17, 9.563, 18.662], [2.164, 6.92, 15.703], [4.813, 5.662, 18.668], [9.75, 4.551, 19.343], [2.805, 3.488, 16.508], [1.409, 9.065, 15.08], [6.104, 9.57, 16.481], [4.059, 9.422, 15.047], [7.844, 6.689, 15.663], [0.758, 2.834, 17.48], [10.177, 5.406, 13.805]]}, "run_times": ["melt and quench of 2 cells with the learned potential PET-MAD, 64 runs (164 atoms): 2,762 to 4,802 s each on 4 vCPUs (AMD EPYC, Intel Xeon).", "r²SCAN relaxation in VASP, 128 runs (164 atoms): 996 to 7,577 s each on 16 vCPUs (AMD EPYC, Intel Xeon).", "HSE06 single point in VASP, 4 runs (164 atoms): 1,537 to 2,194 s each on 16 vCPUs (AMD EPYC, Intel Xeon)."]}